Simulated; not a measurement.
{"formula": "Ni3PtO", "space_group": "Pm-3m", "property": "band gap", "method": {"name": "HSE06, without phonons or spin–orbit coupling", "program": "dft", "known_error": "In our tests HSE06 left no gap in two magnets that are measured to have one of about 1 eV or more."}, "notes": ["The calculation keeps the crystal's symmetry, so it could miss a gap that needs orbitals or charges to order, or atoms to pair.", "Spin–orbit coupling, which is left out, can open a gap in a partly filled 4d or 5d shell.", "The remaining notes are on the crystal's structure and ground state.", "r²SCAN can give a metal moments that are too large, or that the real one lacks, and can choose the wrong order."], "caution": "Some of these results are doubtful; see the notes after them.", "structure": {"cell": {"a": 3.833}, "sites": [["Ni", "3c", 0, 0.5, 0.5], ["Pt", "1a", 0, 0, 0], ["O", "1b", 0.5, 0.5, 0.5]], "relaxed_in": "r²SCAN", "starting_structure": "a calculated one from the Alexandria database"}, "values": {"band_gap_eV": 0.0, "sizes_of_the_largest_moments_within_atomic_spheres_μB": {"Ni": 1.16, "Pt": 0.12}}, "ground_state": {"method": "r²SCAN", "program": "dft", "energy_above_hull_meV_per_atom": 264, "band_gap_eV": 0.0, "band_gap_with_spin_orbit_eV": 0.0, "magnetic_order": "ferrimagnetic"}, "notes_on_the_results": {"notes": ["Neither spin has a gap at the Fermi level in HSE06.", "HSE06's state is the lower of two that were found with the d or f orbitals filled differently, by 12 meV per atom.", "The remaining notes are on the crystal's structure and ground state.", "In its magnetic order, a distortion strains the crystal by up to 0.6%, which is averaged out in the structure that is given."]}, "run_times": {"this_property": ["HSE06 single point with band energies (5 atoms, 250 k-points, bands at 11 k-points, spin-polarised): 3.8 min on 16 vCPUs (AMD EPYC).", "PBEsol+U single point, 2 runs (5 atoms, 54 k-points, spin-polarised): 4 s each on 4 vCPUs (AMD EPYC).", "PBEsol+U search for the lowest filling of the orbitals (5 atoms, 54 k-points, spin-polarised, light settings): 8 s on 4 vCPUs (AMD EPYC).", "HSE06 single point with band energies (5 atoms, 250 k-points, bands at 11 k-points, spin-polarised): 21 s on 16 vCPUs (AMD EPYC).", "Together these used 68 vCPU-minutes."]}}